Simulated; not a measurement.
{"formula": "LaAg2", "space_group": "Cmcm", "property": "electric field gradients and quadrupole couplings", "method": {"name": "r²SCAN", "program": "dft", "known_error": "In our tests on 74 crystals, 83 quadrupole couplings of various elements lay typically 10% from the measured ones, and within 25% four times in five, though small ones can be far off."}, "notes": ["The gradients are for atoms at rest. Vzz is the tensor's principal value of largest size. A coupling is the size of eQVzz/h, for the isotope's tabulated quadrupole moment Q (Stone, IAEA, INDC(NDS)-0833, 2021)."], "caution": "Some of these results are doubtful; see the notes after them.", "values": {"sites": {"La": {"Vzz_1e21_V_per_m2": -9.29, "asymmetry": 0.45, "Vzz_axis": "along a (towards a neighbouring Ag)", "isotope": "139La", "quadrupole_coupling_size_MHz": 46.3, "highest_NQR_line_MHz": 9.72}, "Ag": {"Vzz_1e21_V_per_m2": 4.43, "asymmetry": 0.12}}}, "structure": {"cell": {"a": 10.114, "b": 5.39, "c": 5.125}, "sites": [["La", "4c", 0, 0.2055, 0.25], ["Ag", "8g", 0.1873, 0.6786, 0.25]], "relaxed_in": "r²SCAN", "starting_structure": "a calculated one from the Alexandria database"}, "ground_state": {"method": "r²SCAN", "program": "dft", "energy_above_hull_meV_per_atom": 66, "magnetic_order": "none"}, "notes_on_the_results": {"notes": ["At Ag, a coarser mesh of k-points may change the gradient by up to a quarter, or by 0.04 × 10²¹ V/m² where it is small.", "The remaining notes are on the crystal's structure and ground state.", "The crystal lies 66 meV per atom above another structure of this formula, one from the Materials Project in space group Imma."]}, "run_times": {"this_property": ["r²SCAN single point with electric field gradients, 2 runs (6 atoms): 11 s (1,400 k-points) and 24 s (2,880 k-points) on 16 vCPUs (Intel Xeon)."]}}